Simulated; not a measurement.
{"formula": "Na3GaS3", "space_group": "P2_1/c", "property": "orbital make-up of the electronic states", "method": {"name": "r²SCAN, with Löwdin's projections of the states", "program": "our DFT code", "known_error": "In our tests on 61 crystals, our DFT code and VASP agreed within 0.05 eV on a centre and 1 point on a share nine times in ten, but another choice of orbitals often changes a share by 10 to 60% of itself, and typically moves a centre by 0.1 eV, or by 0.3 for an early metal's d and 0.7 for a metal's p."}, "notes": ["Our DFT code projects the states on free atoms' orbitals, made orthogonal by Löwdin's method, and our own script averages over energy, so counts and shares are approximate.", "A shell's centre is the mean energy of the middle 80% of its filled states, over all its element's atoms, and its marks are the means around their 10% and 90% points. Its count includes its share of the bonds, so a formally empty shell has one too.", "Energies are from the valence-band top, and states are counted down to −17 eV. A shell may have gaps between its marks, so its centre is a mean and needn't be a level. Weight in a distant band can pull a mark far out, and the centre too.", "The shares of the highest filled and the lowest empty state are means over any states that are degenerate with them. Those within 0.3 eV can differ, since a flatter band nearby can outweigh that state.", "The remaining notes are on the crystal's structure and ground state.", "The gap in r²SCAN is typically 20 to 30% too narrow, by our tests."], "caution": "Some of these results are doubtful; see the notes after them.", "structure": {"cell": {"a": 13.625, "b": 12.087, "c": 7.646, "beta": 98.52}, "sites": [["Na", "4e", 0.0156, 0.2535, -0.0004], ["Na", "4e", 0.1932, 0.5182, 0.5813], ["Na", "4e", 0.2395, 0.6933, 0.0427], ["Na", "4e", 0.2454, 0.17, 0.4956], ["Na", "4e", 0.3682, 0.0886, 0.8916], ["Na", "4e", 0.475, 0.7306, 0.9241], ["Ga", "4e", 0.0735, 0.5066, 0.1806], ["Ga", "4e", 0.4345, 0.0224, 0.3149], ["S", "4e", 0.099, 0.5046, 0.8829], ["S", "4e", 0.1206, 0.6694, 0.3037], ["S", "4e", 0.1497, 0.142, 0.8113], ["S", "4e", 0.3715, 0.1876, 0.2358], ["S", "4e", 0.3872, 0.6099, 0.6148], ["S", "4e", 0.3938, 0.5314, 0.0884]], "relaxed_in": "r²SCAN", "starting_structure": "a measured one from the Crystallography Open Database"}, "values": {"filled_shells": {"Ga 4s": {"electrons_per_atom": 0.9, "centre_eV": -7.0, "lower_mark_eV": -12.7, "upper_mark_eV": -4.5}, "Ga 4p": {"electrons_per_atom": 1.8, "centre_eV": null, "lower_mark_eV": null, "upper_mark_eV": -1.6}, "S 3p": {"electrons_per_atom": 5.0, "centre_eV": -1.3, "lower_mark_eV": -3.6, "upper_mark_eV": -0.2}}, "shares_within_0.3_eV_of_the_valence_band_top_percent": {"S 3p": 97, "the rest": 2}, "shares_within_0.3_eV_of_the_conduction_band_bottom_percent": {"Ga 4s": 14, "S 3p": 13, "Ga 4p": 2, "the rest": 71}, "shares_of_the_highest_filled_state_percent": {"S 3p": 98, "the rest": 1}, "shares_of_the_lowest_empty_state_percent": {"Ga 4s": 10, "S 3p": 7, "Ga 4p": 1, "the rest": 82}}, "ground_state": {"method": "r²SCAN", "program": "our DFT code", "energy_above_hull_meV_per_atom": 0, "magnetic_order": "none"}, "notes_on_the_results": {"notes": ["Part of Ga 4p lies far down, among the s bands, which pull its lower mark down to −11.5 eV, and can pull its centre too, which comes out at −5.46 eV, so neither is given as a value.", "The rest of the states lies in shells that aren't named, such as most elements' outer s, or in no orbital, as between the atoms. At the conduction-band bottom it is so large that the named shells are a poor description. Most metals' empty p shells aren't projected on, so their neighbours' counts and shares take in part of that weight."]}, "run_times": {"this_property": ["Our DFT code, r²SCAN single point with density of states (56 atoms, 36 k-points, 200-point k-mesh for the density of states): 7.6 min on 16 vCPUs (Intel Xeon)."]}}